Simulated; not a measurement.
{"formula": "LaSc2Fe", "space_group": "P4/mmm", "property": "magnetocrystalline anisotropy and orbital moments", "method": {"name": "r²SCAN with spin–orbit coupling, in the projected form, by second variation, summed by tetrahedra", "program": "dft", "known_error": "On 20 ferromagnetic metals in our tests, given their measured structures and orders, it had the measured easy direction for 16 and the anisotropy constant within a factor of two for 10, but another order can reverse its sign. r²SCAN has no unique form for spins that can tilt. On 60 random magnets with small cells, in the DFT code but with smearing, older PAW data and coarser k-meshes, the spin–orbit part in its multicollinear form, which we trust less, differed from the projected form's by a median of 21%, and had the other sign for 6. In the projected form, second variation came within 10% of self-consistent runs for 56 of the 58 of those that had both."}, "notes": ["The anisotropy is for 0 K, and includes the dipolar energy. We haven't tested the orbital moments against measurements.", "The remaining notes are on the crystal's structure and ground state.", "r²SCAN puts the magnetic metals Cr, Fe and Co too low in energy beside many of their compounds, so one that has been made can seem unstable, most of all where that element is among its competing phases.", "r²SCAN can give a metal moments that are too large, or that the real one lacks, and can choose the wrong order."], "caution": "The crystal's structure or ground state is in some doubt; see the notes after the results.", "values": {"anisotropy_constant_MJ_per_m3": 0.18, "anisotropy_energy_meV_per_magnetic_atom": 0.1, "easy_axis": "c", "direction_is_clear_of_the_k_point_error": true, "spin_magnetisation_T": 0.06, "orbital_moments_μB": {"spins along c": {"La": 0.001, "Sc": -0.001, "Fe": 0.055}, "spins along a": {"La": -0.005, "Sc": -0.004, "Fe": 0.055}}}, "structure": {"cell": {"a": 3.28, "c": 8.788}, "sites": [["La", "1a", 0, 0, 0], ["Sc", "2h", 0.5, 0.5, 0.3274], ["Fe", "1b", 0, 0, 0.5]], "relaxed_in": "r²SCAN", "starting_structure": "a calculated one from the Alexandria database"}, "ground_state": {"method": "r²SCAN", "program": "dft", "energy_above_hull_meV_per_atom": 141, "magnetic_order": "ferromagnetic", "kind_of_order_is_decided_in_this_method": false}, "notes_on_the_results": {"notes": ["Spin–orbit coupling is added to the collinear state by second variation. In r²SCAN the spin moments within atomic spheres are La −0.14, Sc −0.38, Fe 2.27 μB. The magnetic atoms are taken to be those of Fe.", "The easy axis is c. Spins at right angles to it, along a, cost 0.104 meV per magnetic atom more, so K = 0.175 MJ/m³, to within about 0.054 from the k-points and how they are summed.", "In meV per magnetic atom, the energy along a less that along c is made of +0.060 from spin–orbit coupling in second variation with smearing, +0.064 from removing the smearing and −0.021 from the dipolar fields between the atoms (without a sample's shape). Half the change in each element's spin–orbit energy is La −0.025, Sc +0.017, Fe +0.068. That splits what two elements cause together equally between them, and would add up to the first part if second order were exact. The shares leave out what removing the smearing adds, so they are at best a rough guide to which element causes the anisotropy.", "Orbital moments are means over a site's atoms, projected on orthogonalised (Löwdin) atomic orbitals, in second variation, and positive where parallel to the atom's spin.", "The anisotropy field 2|K|/M would be 7.8 T and the hardness 8.28, but no field, magnetic hardness or energy product is given as a value where μ₀M is under 0.2 T.", "The dipolar part is summed over the spin density of the run without spin–orbit coupling. It leaves out each atom's field on itself, taking an atom to be all the points that lie nearest to it. With touching spheres as the atoms, it would be −0.020 meV per magnetic atom, in place of −0.021.", "In its projected form, r²SCAN sees the spin density only along the direction that is being tested, so a tilt of the spins away from that direction has no exchange field.", "The finest k-mesh has 3,456 points. The directions' energies are summed on it by tetrahedra, which have no smearing but converge more slowly with the k-mesh. The density, the spin and orbital moments and the elements' shares have a Gaussian smearing of 0.1 eV. The PAW data and the cutoff, of 561 eV, are the defaults of the DFT code.", "The remaining notes are on the crystal's structure and ground state.", "The magnetic order is undecided, since the lowest states are too close to rank with confidence."]}, "run_times": {"this_property": ["r²SCAN single point (4 atoms, 432 k-points, spin-polarised): 26 s on 4 vCPUs (Intel Xeon).", "NumPy and SciPy, dipolar sum over the spin density: 3 s on 4 vCPUs (Intel Xeon).", "r²SCAN single point with force-theorem magnetic anisotropy, continued from the converged state (4 atoms, 432 k-points, 3,456-point k-mesh for the non-self-consistent bands, spin-polarised): 2.7 min on 4 vCPUs (Intel Xeon).", "Together these used 13 vCPU-minutes."]}}